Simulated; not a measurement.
{"material": "amorphous SiO₂/largely crystalline HfO₂ with an oxide layer of Tl, at 10.9×10¹⁴ cations/cm²", "family": "thinner and thicker dipole layers between amorphous silica and largely crystalline hafnia", "design": {"dopant": "Tl", "codopant": null, "share": 50, "cations": 12}, "added_cations_1e14_per_cm2": {"Tl": 10.88}, "method": "Learned potentials made this structure. NEP89 quenched the two films, and PET-MAD relaxed them, and then, with every mass set to 25 u, melted the middle of the stack at 5000 K, held it at 3200 K for 4.5 ps, cooled it to 1400 K in 9 ps and then to 100 K, and relaxed it. r²SCAN at 500 eV (PAW, Γ point, dipole correction) then relaxed it for up to 12 steps, towards 0.12 eV/Å. Atoms tagged 0 stayed where the potentials put them, and those tagged 2 moved as one body. The undoped stacks' and crystalline oxides' values were calculated beforehand in the DFT code, with the same PAW files. A threshold shift is the vacuum step of a blank, which is the same stack with a layer of HfO₂, less this stack's. The blank's layer has as many cations as this one. What HSE06 adds to the blank is taken from a blank with eight. No cell was tested for whether bonds still join the silica to the hafnia.", "check_against_measurements": "At this dose the method failed its check. With La, Al and Y, mean shifts from the blank were 0.37 V off, where predicting no shift gives 0.29, though the three came out in the measured order. From the stack with no layer, which wasn't the check's zero, they were 0.20 V off. The measured values were interpolated or scaled from other doses, and the other elements and quantities are unchecked at this one. No measured shift was compared for Tl.", "limits": "There is no silicon channel, gate metal or fixed charge, and the layer was put at the interface by hand. The potentials have no explicit long-range electrostatics. PET-MAD's energies favour large dipoles more than r²SCAN's do, so it probably exaggerates differences between layers. The slab's free faces can set its gap. The melt's height is fixed by an assumed volume for each oxide, which the added thickness mostly repeats.", "note": "This is one small glass. Its step scatters from glass to glass by 0.6 to 1.2 V, depending on the layer, so only the mean of many is a prediction. A state's shares are as the DFT code divides it among the atoms, and another division would give other shares.", "zero_of_the_shifts": "The blank only adds HfO₂ to HfO₂, which should shift nothing, yet its vacuum step lies 0.41 ± 0.05 V from that of the stack with no layer, for an unknown cause. So the zero of these shifts is unsure by about that much, and those from the blank were mostly more negative than the measured ones.", "threshold_shift_of_all_cells_V": {"mean": -1.462, "standard_error": 0.076, "cells": 119, "mean_from_the_stack_with_no_layer": -1.042}, "r2SCAN": {"vacuum_step_hafnia_less_silica_eV": 0.578, "slab_gap_eV": 2.183, "highest_filled_state_shares": {"O": 0.68, "Si": 0.0, "Hf": 0.04, "Tl": 0.27}, "lowest_empty_state_shares": {"O": 0.24, "Si": 0.02, "Hf": 0.01, "Tl": 0.73}, "threshold_shift_V": -2.437, "largest_force_left_eV_per_angstrom": 0.211, "dopants": {"Tl": {"effective_coordination_number": 2.62, "oxygen_bond_angstrom": 2.503, "share_of_its_oxygens_on_Si": 0.36, "share_of_its_oxygens_on_Hf": 0.64}}, "Si_O_Si_bridges": 46, "oxygens_on_one_Si": 4, "O_O_bonds": 0}, "structure_from_the_learned_potentials": {"cell_angstrom": [10.5, 10.5, 30.0], "elements": "O Si O O O O Si O O O Si O O Si O O Si Si Si O O Si O O O Si Si O Si O O O Si O O Si Si O O Si O Si O Si O O O O Si Si O O Si O O Si O O Si O O O O O O O Si O O O Si O O O Hf O O O O O Hf O O Hf O O Hf O O O Hf O O O Hf O O O Hf O Hf O O O O O O O O O O O Hf O O Hf Hf Hf O O Hf O O Hf Hf Hf Hf Hf Hf Hf O O O Hf Hf Hf O O O O O O Hf O O O Tl Tl Tl Tl Tl Tl O O O Tl Tl O Tl Tl Tl Tl", "tags": "010010001011001101110100101100110100100110001000000100100001011101101111112212221112112212212112212111222112122222112122222121222111111121111212111111111111111111", "positions_angstrom": [[7.891, 5.193, 6.188], [9.249, 1.915, 10.255], [6.822, 0.282, 7.918], [1.609, 0.13, 7.869], [0.842, 9.051, 11.478], [0.536, 1.276, 5.747], [8.693, 3.921, 6.852], [8.406, 7.182, 7.89], [3.535, 9.149, 11.713], [0.491, 7.145, 7.782], [8.777, 4.858, 9.895], [7.743, 1.751, 9.749], [2.058, 3.404, 5.238], [9.74, 7.282, 8.828], [9.892, 6.071, 9.953], [6.892, 8.543, 9.668], [4.563, 2.6, 8.127], [2.261, 8.224, 11.241], [3.636, 4.065, 10.625], [7.408, 5.694, 10.196], [5.439, 8.671, 7.622], [9.805, 9.46, 11.087], [3.94, 5.146, 5.1], [1.858, 6.798, 5.509], [2.961, 5.221, 9.715], [4.308, 0.776, 5.798], [6.472, 7.069, 10.294], [2.235, 6.946, 12.208], [6.03, 9.64, 8.772], [7.02, 7.79, 5.715], [6.062, 10.02, 12.14], [3.996, 1.184, 11.817], [7.302, 1.797, 8.184], [9.67, 8.716, 9.624], [4.41, 7.724, 5.354], [0.564, 7.515, 6.186], [7.069, 8.78, 12.686], [9.622, 7.086, 5.558], [4.414, 2.258, 5.05], [2.421, 1.756, 11.62], [9.624, 0.636, 11.207], [1.221, 1.483, 8.671], [6.127, 2.892, 8.225], [3.434, 6.524, 5.836], [4.84, 4.508, 11.575], [3.928, 3.719, 7.172], [5.436, 10.142, 5.441], [4.317, 1.161, 7.39], [8.194, 6.815, 6.309], [3.628, 3.622, 5.584], [8.135, 2.38, 6.9], [1.604, 1.275, 12.896], [0.884, 2.815, 6.168], [3.536, 6.479, 7.446], [10.137, 1.699, 8.941], [1.424, 10.497, 6.247], [8.848, 4.271, 8.413], [2.868, 0.084, 5.51], [5.616, 8.594, 6.005], [9.238, 3.518, 10.824], [0.703, 9.109, 5.928], [6.466, 7.417, 11.894], [1.863, 1.297, 10.15], [4.953, 10.316, 9.763], [10.112, 3.799, 6.079], [3.997, 2.819, 9.612], [3.518, 6.595, 9.063], [1.507, 2.741, 7.684], [5.029, 6.751, 9.664], [8.634, 8.934, 12.086], [4.663, 10.256, 11.354], [2.584, 7.803, 9.681], [8.737, 6.251, 19.15], [6.606, 8.671, 21.031], [10.122, 0.636, 23.421], [8.374, 10.02, 23.134], [10.129, 0.909, 21.235], [6.622, 9.698, 24.946], [8.373, 7.297, 22.942], [8.37, 2.047, 22.935], [10.177, 4.853, 19.714], [4.108, 3.33, 18.349], [6.566, 3.37, 20.514], [4.871, 8.551, 24.523], [3.236, 0.209, 17.493], [8.351, 0.889, 19.332], [1.371, 8.552, 24.527], [1.371, 4.774, 23.137], [4.847, 0.985, 19.485], [4.871, 10.021, 23.131], [8.371, 3.298, 24.521], [6.294, 0.278, 17.467], [8.372, 4.772, 23.134], [1.447, 8.913, 19.201], [8.3, 7.441, 20.77], [3.123, 2.005, 24.89], [3.126, 7.257, 24.899], [1.333, 0.933, 19.329], [6.622, 5.886, 23.425], [10.146, 10.129, 17.444], [10.084, 10.11, 19.508], [3.038, 0.86, 21.293], [4.869, 4.773, 23.135], [6.618, 7.258, 24.894], [6.621, 2.006, 24.888], [3.078, 6.079, 21.297], [10.145, 3.452, 21.207], [4.868, 7.298, 22.939], [3.137, 8.593, 21.056], [4.869, 2.047, 22.934], [10.118, 2.004, 24.893], [1.371, 10.022, 23.134], [3.121, 0.636, 23.419], [1.368, 7.3, 22.944], [4.586, 6.116, 19.195], [8.387, 2.362, 20.728], [8.373, 8.55, 24.525], [3.055, 4.886, 19.588], [3.12, 9.698, 24.947], [1.368, 2.049, 22.937], [4.87, 3.298, 24.52], [10.123, 9.697, 24.95], [10.119, 7.255, 24.903], [1.374, 7.526, 20.802], [10.121, 5.888, 23.428], [1.349, 2.271, 20.843], [1.37, 3.3, 24.523], [6.623, 0.635, 23.419], [3.12, 5.888, 23.427], [6.602, 10.131, 19.619], [10.094, 8.614, 20.917], [3.208, 3.419, 20.982], [6.636, 0.908, 21.297], [4.684, 1.534, 17.445], [4.917, 7.412, 20.749], [4.948, 2.355, 20.918], [6.621, 4.446, 24.948], [6.632, 6.204, 21.273], [8.847, 3.498, 19.04], [10.142, 6.13, 21.326], [4.52, 2.249, 15.58], [10.121, 4.445, 24.95], [3.123, 10.085, 19.656], [3.119, 4.446, 24.95], [1.32, 3.633, 19.21], [6.985, 8.645, 14.235], [0.281, 5.91, 12.685], [1.2, 1.971, 17.231], [5.501, 8.61, 16.36], [6.813, 4.788, 18.394], [10.226, 2.262, 13.818], [1.494, 8.745, 16.762], [8.24, 8.889, 19.155], [4.864, 8.952, 19.234], [1.39, 6.132, 19.284], [3.914, 4.507, 16.203], [6.038, 2.846, 12.806], [2.467, 3.391, 11.577], [8.756, 7.794, 17.066], [3.384, 0.289, 14.558], [4.472, 6.335, 13.273], [8.41, 1.349, 16.857]]}, "structure_after_r2SCAN": {"cell_angstrom": [10.5, 10.5, 30.0], "elements": "O Si O O O O Si O O O Si O O Si O O Si Si Si O O Si O O O Si Si O Si O O O Si O O Si Si O O Si O Si O Si O O O O Si Si O O Si O O Si O O Si O O O O O O O Si O O O Si O O O Hf O O O O O Hf O O Hf O O Hf O O O Hf O O O Hf O O O Hf O Hf O O O O O O O O O O O Hf O O Hf Hf Hf O O Hf O O Hf Hf Hf Hf Hf Hf Hf O O O Hf Hf Hf O O O O O O Hf O O O Tl Tl Tl Tl Tl Tl O O O Tl Tl O Tl Tl Tl Tl", "tags": "010010001011001101110100101100110100100110001000000100100001011101101111112212221112112212212112212111222112122222112122222121222111111121111212111111111111111111", "positions_angstrom": [[7.891, 5.193, 6.188], [9.263, 1.914, 10.244], [6.822, 0.282, 7.918], [1.609, 0.13, 7.869], [0.861, 9.031, 11.463], [0.536, 1.276, 5.747], [8.693, 3.921, 6.852], [8.406, 7.182, 7.89], [3.545, 9.072, 11.66], [0.491, 7.145, 7.782], [8.783, 4.863, 9.896], [7.759, 1.748, 9.734], [2.058, 3.404, 5.238], [9.74, 7.282, 8.828], [9.896, 6.071, 9.938], [6.897, 8.548, 9.657], [4.563, 2.6, 8.127], [2.25, 8.146, 11.24], [3.728, 4.009, 10.644], [7.412, 5.706, 10.163], [5.439, 8.671, 7.622], [9.827, 9.452, 11.071], [3.94, 5.146, 5.1], [1.858, 6.798, 5.509], [3.036, 5.157, 9.715], [4.308, 0.776, 5.798], [6.478, 7.073, 10.291], [2.261, 6.887, 12.216], [6.03, 9.64, 8.772], [7.02, 7.79, 5.715], [6.044, 10.003, 12.124], [3.92, 1.107, 11.82], [7.302, 1.797, 8.184], [9.682, 8.72, 9.602], [4.41, 7.724, 5.354], [0.564, 7.515, 6.186], [7.088, 8.78, 12.658], [9.622, 7.086, 5.558], [4.414, 2.258, 5.05], [2.382, 1.748, 11.637], [9.644, 0.624, 11.17], [1.221, 1.483, 8.671], [6.127, 2.892, 8.225], [3.434, 6.524, 5.836], [4.934, 4.404, 11.579], [3.928, 3.719, 7.172], [5.436, 10.142, 5.441], [4.317, 1.161, 7.39], [8.194, 6.815, 6.309], [3.628, 3.622, 5.584], [8.135, 2.38, 6.9], [1.482, 1.313, 12.86], [0.884, 2.815, 6.168], [3.536, 6.479, 7.446], [10.133, 1.698, 8.912], [1.424, 10.497, 6.247], [8.848, 4.271, 8.413], [2.868, 0.084, 5.51], [5.616, 8.594, 6.005], [9.257, 3.517, 10.799], [0.703, 9.109, 5.928], [6.491, 7.419, 11.885], [1.842, 1.321, 10.148], [4.944, 10.309, 9.752], [10.112, 3.799, 6.079], [4.0, 2.761, 9.607], [3.525, 6.556, 9.072], [1.507, 2.741, 7.684], [5.035, 6.763, 9.657], [8.634, 8.962, 12.051], [4.633, 10.219, 11.341], [2.551, 7.726, 9.678], [8.573, 5.354, 18.721], [6.448, 7.826, 20.591], [9.986, -0.23, 22.985], [8.239, 9.154, 22.698], [10.013, 0.044, 20.782], [6.487, 8.832, 24.51], [8.237, 6.43, 22.506], [8.234, 1.181, 22.499], [10.035, 3.993, 19.299], [3.838, 2.502, 17.792], [6.442, 2.504, 20.025], [4.736, 7.685, 24.087], [3.136, -0.664, 17.04], [8.232, -0.007, 18.906], [1.235, 7.686, 24.091], [1.235, 3.908, 22.701], [4.694, 0.172, 19.04], [4.735, 9.155, 22.695], [8.235, 2.432, 24.085], [6.156, -0.573, 17.061], [8.236, 3.906, 22.698], [1.325, 8.052, 18.766], [8.137, 6.566, 20.34], [2.987, 1.139, 24.454], [2.99, 6.391, 24.463], [1.174, 0.076, 18.852], [6.486, 5.019, 22.989], [9.956, 9.053, 16.976], [9.915, 9.221, 19.049], [2.881, 0.002, 20.844], [4.734, 3.907, 22.699], [6.482, 6.391, 24.458], [6.485, 1.14, 24.452], [2.943, 5.223, 20.847], [10.014, 2.593, 20.787], [4.732, 6.432, 22.503], [3.007, 7.747, 20.61], [4.734, 1.181, 22.498], [9.982, 1.138, 24.457], [1.235, 9.156, 22.698], [2.985, -0.23, 22.983], [1.232, 6.434, 22.508], [4.438, 5.269, 18.721], [8.274, 1.477, 20.285], [8.237, 7.684, 24.089], [2.911, 4.044, 19.14], [2.984, 8.832, 24.511], [1.232, 1.183, 22.501], [4.734, 2.432, 24.084], [9.987, 8.831, 24.514], [9.983, 6.389, 24.467], [1.235, 6.668, 20.376], [9.985, 5.022, 22.992], [1.207, 1.398, 20.42], [1.234, 2.434, 24.087], [6.488, -0.231, 22.983], [2.984, 5.022, 22.991], [6.489, 9.305, 19.194], [9.944, 7.752, 20.449], [3.099, 2.558, 20.501], [6.502, 0.064, 20.857], [4.544, 0.687, 17.009], [4.78, 6.539, 20.32], [4.837, 1.507, 20.51], [6.485, 3.58, 24.512], [6.482, 5.345, 20.824], [8.76, 2.602, 18.594], [10.005, 5.282, 20.887], [4.432, 1.401, 15.136], [9.985, 3.579, 24.514], [2.972, 9.243, 19.225], [2.984, 3.58, 24.514], [1.174, 2.769, 18.778], [7.037, 8.658, 14.211], [0.708, 5.29, 12.69], [0.949, 1.245, 16.887], [5.055, 7.7, 16.381], [6.759, 3.816, 17.903], [10.05, 2.116, 13.976], [1.298, 7.649, 16.411], [8.061, 7.991, 18.707], [4.723, 8.104, 18.783], [1.241, 5.28, 18.839], [3.854, 3.734, 15.787], [5.941, 2.315, 13.311], [2.512, 3.383, 11.586], [8.482, 6.895, 16.628], [2.752, -0.374, 14.317], [4.528, 6.14, 13.234], [8.183, -0.1, 15.893]]}, "run_times": ["melt and quench of 2 cells with the learned potential PET-MAD, 64 runs (162 atoms): 2,665 to 5,609 s each on 4 vCPUs (AMD EPYC, Intel Xeon).", "r²SCAN relaxation, 119 runs (162 atoms): 107 to 829 s each on 16 vCPUs (AMD EPYC, Intel Xeon).", "HSE06 single point, 4 runs (162 atoms): 426 to 900 s each on 16 vCPUs (AMD EPYC, Intel Xeon)."]}